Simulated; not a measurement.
{"property": "hyperfine couplings of a paramagnetic defect, as ESR and ENDOR would see them", "host": "wurtzite AlN", "formula": "AlN", "defect": "Sc on a site of Al next to Y on a site of Al", "symbol": "Sc_Al–Y_Al", "charge": -1, "spin_S": "1/2", "method": "Every coupling is calculated by DFT, and not measured, in the plane-wave PAW program VASP 6.6.1 (a patched build), with the tensors as in Szász, Hornos, Marsman and Gali (Phys. Rev. B 88, 075202). Each is under its method's name: the screened hybrid HSE06; DD-PBE0, an unscreened hybrid with a share of 1/ε∞ = 0.236 of exact exchange (with ε∞ from r²SCAN in our DFT code); the meta-GGA r²SCAN; or the GGA PBEsol. With less exact exchange a trapped carrier tends to spread further. The cell has 160 sites, on r²SCAN's lattice from our DFT code, with the Γ point alone, a cutoff of 400 eV and the PAW files Al_GW, N, Sc_sv and Y_sv. The starting structure and the spin came from an earlier search over sites, shapes and spins, in r²SCAN and HSE06 in our DFT code. HSE06 relaxed it at that spin, aiming at forces under 0.05 eV/Å. Each method was then made self-consistent at that one structure and spin, from HSE06's orbitals. To show the one k-point's error, which is probably smaller in the hybrids, PBEsol was also run on a 2×2×2 Monkhorst–Pack mesh. The contact term includes VASP's perturbative term for the core's polarisation at N and Sc, which VASP finds with a GGA's potential in every method. It leaves out the frozen core's polarisation at Al and Y. The calculation is scalar-relativistic, with no spin–orbit coupling, and so has no g shift and no orbital term. It has no vibrations either. Nuclear spins, moments and abundances are from EasySpin's table, after Stone (IAEA INDC(NDS)-0658 and 0650).", "lab_check": "Couplings of a host's own d metal, or of a guest like it, with spin in its d shell are hardly checked, and may be as poor as those of other transition metals. For transition-metal guests' own nuclei, the method missed its check against 28 measured couplings: HSE06's median error in a coupling's size was 39%, with 8 within 30%. DD-PBE0's was 39%, r²SCAN's 51% and PBEsol's 48%. Even the 16 d³ and d⁵ ions of V to Fe, which have little orbital moment, were all too small in size in HSE06, by 30 to 57%. The 5 d⁷ and d⁸ ions of Co, Ni and Cu, whose orbital term is left out, were all too large, by 15 to 216%. For nuclei other than transition-metal guests' own, the method passed its check against 73 measured couplings of 45 centres: HSE06's median error in a coupling's size was 7%, with 65 within 30%. DD-PBE0's was 7%, r²SCAN's 10% and PBEsol's 19%. HSE06's median error in 16 measured quadrupole couplings' sizes was 8%, and 58 of 71 centres had the point group of their source's model. Signs weren't checked, and many of the measured values were read from abstracts or from others' tables. Another 8 measured centres have no finished calculation.", "known_error": "In tests in HSE06 on a few centres, the largest coupling of the atom with the most spin changed by up to 7% in a cell twice as large (5 centres, in SiC, AlN, Si₃N₄ and HfO₂), by up to 3% with a higher cutoff and finer grids (9 centres), and by under 1% when relaxed further (10). In the first two of those tests, weaker couplings changed by up to 11% and 6%. All of those were at the Γ point. For five more centres in smaller cells of InGaZnO₄, In₂O₃ and ZnO, three of them at a mean-value point, the higher cutoff and finer grids changed none by over 4%. In narrower gaps the spin reaches further, and the errors are larger: for Se⁺ in Si, in PBEsol, 512 sites on a mesh changed the nearest Si's coupling by about 20%, and a weaker one by over a factor of two. Each PAW file was tested on a few small radicals or free ions, against all-electron X2C in PySCF in the same functional, with the coupling's operator by our own code. Each isotope below has VASP's error in a for the worst test with s-like spin, and for the worst with pure p or d spin, whose a comes from polarisation alone, where there was such a test. Those errors are percentages of the all-electron HSE06 value, and a positive one lies on the side away from zero. With p or d spin, much of r²SCAN's and PBEsol's difference from HSE06 in a is this error in the core's treatment, so b and the atoms' spins compare the functionals more fairly. The field gradients weren't tested in that way. Quadrupole couplings of B, Zn, Ga, Ge and In may be somewhat off. Searching 61 defects again, with three times the random moves, found a lower state at 7 of their 183 stable charges (4%).", "definitions": "Couplings are for H = S·A·I, with the state's whole spin S, and include the sign of the isotope's magnetic moment. The isotropic part a is the contact term. The axial part b is half of the dipolar principal value of largest size, so an axial tensor has a + 2b along its axis and a − b across it. At g = 2, 28.0 MHz splits a line by 1 mT. Vzz is the electric field gradient's principal value of largest size, and η is |Vxx − Vyy|/|Vzz|. In the methods other than HSE06, b and Vzz are from the principal values whose axes lie nearest to HSE06's. An atom's spin is the net spin, in electrons, of all the space that is nearer to it than to any other atom, so a vacancy's is shared among its neighbours. The parts by angular momentum are those within its PAW sphere, which misses much of a diffuse orbital and can take in some of a neighbour's. Places are in Å from the defect's middle. They and the axes are in the Cartesian frame of the primitive cell below. A small v is a vacancy.", "notes": ["Spin lies in the d shell of Sc. Except in high-spin d⁵ and octahedral d³, the missing orbital term can change its couplings by up to a factor of three, or even their sign.", "The quadrupole coupling of Al may be somewhat too small, through its PAW file."], "structure_in_HSE06": {"in_words": "One Sc lies on a 4-fold site of Al, with 4 N at 2.04 to 2.11 Å. One Y lies on a 4-fold site of Al, with 5 N at 2.15 to 3.00 Å. Those two atoms are 3.05 Å apart.", "atoms_as_element_x_y_z_spin": ["Sc -1.52 0.01 0.01 0.34", "Y 1.52 -0.01 -0.01 0.21", "N -0.09 -1.22 -0.75 0.03", "N -1.61 1.96 -0.67 0.03", "N -1.59 -0.06 2.11 0.03", "N -3.25 -1.04 -0.61 0.01", "N 1.57 2.05 -0.70 0.03", "N 3.32 -1.11 -0.66 0.02", "N 1.56 -0.06 2.20 0.02"]}, "spin_on_all_atoms_by_element": {"HSE06": {"Al": 0.2, "N": 0.24, "Sc": 0.34, "Y": 0.21}, "DD-PBE0": {"Al": 0.2, "N": 0.24, "Sc": 0.34, "Y": 0.21}, "r²SCAN": {"Al": 0.2, "N": 0.25, "Sc": 0.33, "Y": 0.21}, "PBEsol": {"Al": 0.25, "N": 0.28, "Sc": 0.29, "Y": 0.18}, "PBEsol on the mesh": {"Al": 0.21, "N": 0.26, "Sc": 0.32, "Y": 0.21}}, "isotopes": {"⁴⁵Sc": {"I": "7/2", "γ/2π_MHz/T": 10.359, "Q_barn": -0.22, "natural_abundance_percent": 100.0, "tests_on_radicals": {"with pure d spin": {"all_electron_a_in_HSE06_MHz": -230, "VASP's_error_percent": {"HSE06": 3, "r²SCAN": -24, "PBEsol": 4}}, "with s-like spin": {"all_electron_a_in_HSE06_MHz": 1569, "VASP's_error_percent": {"HSE06": -4, "r²SCAN": 1, "PBEsol": -4}}, "VASP's_error_in_b_in_HSE06_percent": 13}}, "⁸⁹Y": {"I": "1/2", "γ/2π_MHz/T": -2.095, "natural_abundance_percent": 100.0, "tests_on_radicals": {"with pure d spin": "none", "with s-like spin": {"all_electron_a_in_HSE06_MHz": -782, "VASP's_error_percent": {"HSE06": 3, "r²SCAN": 4, "PBEsol": 3}}, "VASP's_error_in_b_in_HSE06_percent": 8}}, "²⁷Al": {"I": "5/2", "γ/2π_MHz/T": 11.103, "Q_barn": 0.1466, "natural_abundance_percent": 100.0, "tests_on_radicals": {"with s-like spin": {"all_electron_a_in_HSE06_MHz": 640, "VASP's_error_percent": {"HSE06": -1, "r²SCAN": -5, "PBEsol": 0}}, "with pure p spin": {"all_electron_a_in_HSE06_MHz": -118, "VASP's_error_percent": {"HSE06": 4, "r²SCAN": 11, "PBEsol": -4}}, "VASP's_error_in_b_in_HSE06_percent": 0}}, "¹⁴N": {"I": "1", "γ/2π_MHz/T": 3.078, "Q_barn": 0.02044, "natural_abundance_percent": 99.632, "tests_on_radicals": {"with s-like spin": {"all_electron_a_in_HSE06_MHz": 127, "VASP's_error_percent": {"HSE06": 2, "r²SCAN": 13, "PBEsol": 5}}, "with pure p spin": {"all_electron_a_in_HSE06_MHz": 26.2, "VASP's_error_percent": {"HSE06": 6, "r²SCAN": 67, "PBEsol": 22}}, "VASP's_error_in_b_in_HSE06_percent": 3}}}, "about_the_shells": "No symmetry was imposed on the runs. The approximate point group has those of the crystal's operations that keep the nearby atoms within 0.07 Å (0.2 Å in a flexible network, if its bonds match), and the main spins and their couplings within 15%, in HSE06 or on a mesh if one was run. Spins and tensors are averaged over it, since the supercell and its k-point often have less symmetry than the defect. Where they split like nuclei by more than that, the group found is too low. A shell is the nuclei of one element that lie about as far from the defect's middle and whose principal values match within about 5% of the largest, by symmetry or by chance. Its values are their mean, and its place, neighbours and axis are those of one of them. Only the defect's own atoms, those with the most spin and the most strongly coupled are given, and none that lies nearly as close to the defect's image in the next cell. The values are for one frozen structure, whose spin can be gathered on fewer atoms than ESR finds. A real centre that hops or tunnels between like distortions shows their average, and one on another of the host's sites may differ.", "approximate_point_group": "C1", "shells": [{"nucleus": "⁴⁵Sc", "count": 1, "role": "the defect's own and the one with the most spin in HSE06", "place_Å": "-1.52 0.01 0.01", "neighbours": "4 N at 2.04 to 2.11 Å", "spin_on_each_atom": {"HSE06": 0.342, "DD-PBE0": 0.341, "r²SCAN": 0.333, "PBEsol": 0.288, "PBEsol on the mesh": 0.323}, "spin_in_its_sphere_in_HSE06": {"s": 0.009, "p": 0.032, "d": 0.218}, "isotropic_a_MHz": {"r²SCAN": 84.4}, "core's_part_of_a_in_HSE06_MHz": -41.1, "axial_b_MHz": {"HSE06": 33.7, "DD-PBE0": 33.8, "r²SCAN": 33.4, "PBEsol": 28.6, "PBEsol on the mesh": 32.9}, "principal_values_in_HSE06_MHz": [126, 30.3, 19.7], "axis_of_b_in_HSE06": "0.87 0.43 0.25", "quadrupole_coupling_eQVzz/h_MHz": {"HSE06": -16.7, "DD-PBE0": -16.8, "r²SCAN": -16.2, "PBEsol": -14.3, "PBEsol on the mesh": -16.1}, "η_in_HSE06": 0.98}, {"nucleus": "⁸⁹Y", "count": 1, "role": "the defect's own", "place_Å": "1.52 -0.01 -0.01", "from_the_nearest_atom_with_the_most_spin_Å": 3.05, "neighbours": "5 N at 2.15 to 3.00 Å", "spin_on_each_atom": {"HSE06": 0.215, "DD-PBE0": 0.214, "r²SCAN": 0.209, "PBEsol": 0.184, "PBEsol on the mesh": 0.207}, "spin_in_its_sphere_in_HSE06": {"s": 0.009, "p": 0.073, "d": 0.131, "f": 0.01}, "isotropic_a_MHz": {"HSE06": -37.2, "DD-PBE0": -37.1, "r²SCAN": -33.3, "PBEsol": -34.5, "PBEsol on the mesh": -30.4}, "axial_b_MHz": {"HSE06": -10.8, "DD-PBE0": -10.9, "r²SCAN": -11.1, "PBEsol": -9.18, "PBEsol on the mesh": -10.8}, "principal_values_in_HSE06_MHz": [-58.8, -27.6, -25.2], "axis_of_b_in_HSE06": "0.83 -0.48 -0.27"}, {"nucleus": "²⁷Al", "count": 1, "place_Å": "-3.14 -0.96 2.55", "from_the_nearest_atom_with_the_most_spin_Å": 3.16, "neighbours": "4 N at 1.85 to 1.90 Å", "spin_on_each_atom": {"HSE06": 0.006, "DD-PBE0": 0.006, "r²SCAN": 0.006, "PBEsol": 0.007, "PBEsol on the mesh": 0.006}, "spin_in_its_sphere_in_HSE06": {"s": 0.003, "p": 0.002}, "isotropic_a_MHz": {"PBEsol": 32.3, "PBEsol on the mesh": 22.2}, "axial_b_MHz": {"HSE06": 0.93, "DD-PBE0": 0.93, "r²SCAN": 0.94, "PBEsol": 0.71, "PBEsol on the mesh": 0.87}, "principal_values_in_HSE06_MHz": [26.6, 23.9, 23.7], "axis_of_b_in_HSE06": "0.73 0.66 -0.18", "quadrupole_coupling_eQVzz/h_MHz": {"HSE06": -2.96, "DD-PBE0": -2.96, "r²SCAN": -2.82, "PBEsol": -2.62, "PBEsol on the mesh": -2.73}, "η_in_HSE06": 0.34}, {"nucleus": "²⁷Al", "count": 1, "place_Å": "-0.01 4.44 2.52", "from_the_nearest_atom_with_the_most_spin_Å": 5.31, "neighbours": "4 N at 1.87 to 1.90 Å", "spin_on_each_atom": {"HSE06": 0.007, "DD-PBE0": 0.007, "r²SCAN": 0.008, "PBEsol": 0.009, "PBEsol on the mesh": 0.008}, "spin_in_its_sphere_in_HSE06": {"s": 0.003, "p": 0.002}, "isotropic_a_MHz": {"PBEsol": 31.8, "PBEsol on the mesh": 24.1}, "axial_b_MHz": {"HSE06": 1.09, "DD-PBE0": 1.09, "r²SCAN": 1.15, "PBEsol": 0.86, "PBEsol on the mesh": 1.05}, "principal_values_in_HSE06_MHz": [26.4, 23.1, 23.1], "axis_of_b_in_HSE06": "0.00 1.00 0.06", "quadrupole_coupling_eQVzz/h_MHz": {"HSE06": 2.37, "DD-PBE0": 2.37, "r²SCAN": 2.31, "PBEsol": 2.17, "PBEsol on the mesh": 2.24}, "η_in_HSE06": 0.57}, {"nucleus": "²⁷Al", "count": 1, "place_Å": "-0.03 2.66 0.03", "from_the_nearest_atom_with_the_most_spin_Å": 3.04, "neighbours": "4 N at 1.86 to 1.93 Å", "spin_on_each_atom": {"HSE06": 0.112, "DD-PBE0": 0.112, "r²SCAN": 0.112, "PBEsol": 0.097, "PBEsol on the mesh": 0.106}, "spin_in_its_sphere_in_HSE06": {"s": 0.001, "p": 0.013, "d": 0.011}, "isotropic_a_MHz": {"PBEsol": 23.9, "PBEsol on the mesh": 19.1}, "axial_b_MHz": {"HSE06": 7.04, "DD-PBE0": 7.06, "r²SCAN": 7.22, "PBEsol": 6.22, "PBEsol on the mesh": 7.07}, "principal_values_in_HSE06_MHz": [24.1, 3.04, 2.98], "axis_of_b_in_HSE06": "-0.05 0.97 -0.24", "quadrupole_coupling_eQVzz/h_MHz": {"HSE06": -4.04, "DD-PBE0": -4.03, "r²SCAN": -3.75, "PBEsol": -3.84, "PBEsol on the mesh": -3.55}, "η_in_HSE06": 0.63}, {"nucleus": "²⁷Al", "count": 1, "place_Å": "-3.15 2.69 0.01", "from_the_nearest_atom_with_the_most_spin_Å": 3.13, "neighbours": "4 N at 1.83 to 1.91 Å", "spin_on_each_atom": {"HSE06": 0.006, "DD-PBE0": 0.006, "r²SCAN": 0.007, "PBEsol": 0.007, "PBEsol on the mesh": 0.006}, "spin_in_its_sphere_in_HSE06": {"s": 0.002, "p": 0.002, "d": 0.001}, "isotropic_a_MHz": {"PBEsol": 26.3, "PBEsol on the mesh": 18.9}, "axial_b_MHz": {"HSE06": 0.9, "DD-PBE0": 0.9, "r²SCAN": 0.91, "PBEsol": 0.72, "PBEsol on the mesh": 0.81}, "principal_values_in_HSE06_MHz": [21.5, 19.0, 18.5], "axis_of_b_in_HSE06": "-0.53 0.48 0.70", "quadrupole_coupling_eQVzz/h_MHz": {"HSE06": 3.76, "DD-PBE0": 3.76, "r²SCAN": 3.65, "PBEsol": 3.56, "PBEsol on the mesh": 3.61}, "η_in_HSE06": 0.66}, {"nucleus": "²⁷Al", "count": 1, "caution": "Some of these results are doubtful; see the notes after them.", "place_Å": "3.13 -0.97 2.58", "from_the_nearest_atom_with_the_most_spin_Å": 5.4, "neighbours": "4 N at 1.85 to 1.90 Å", "spin_on_each_atom": {"HSE06": 0.004, "DD-PBE0": 0.004, "r²SCAN": 0.004, "PBEsol": 0.005, "PBEsol on the mesh": 0.004}, "spin_in_its_sphere_in_HSE06": {"s": 0.002, "p": 0.001}, "isotropic_a_MHz": {"HSE06": 16.2, "DD-PBE0": 16.3, "r²SCAN": 17.3, "PBEsol": 23.2, "PBEsol on the mesh": 13.9}, "axial_b_MHz": {"HSE06": 0.6, "DD-PBE0": 0.6, "r²SCAN": 0.61, "PBEsol": 0.46, "PBEsol on the mesh": 0.57}, "principal_values_in_HSE06_MHz": [17.4, 15.7, 15.5], "axis_of_b_in_HSE06": "-0.69 0.70 -0.19", "quadrupole_coupling_eQVzz/h_MHz": {"HSE06": -2.77, "DD-PBE0": -2.77, "r²SCAN": -2.65, "PBEsol": -2.54, "PBEsol on the mesh": -2.57}, "η_in_HSE06": 0.28, "notes_on_the_results": {"caution": ["Between the one k-point and the mesh, PBEsol differs by over a third in this shell's largest hyperfine coupling, so every method is rough there."]}}, {"nucleus": "¹⁴N", "count": 1, "place_Å": "-0.01 2.66 1.96", "from_the_nearest_atom_with_the_most_spin_Å": 3.62, "neighbours": "4 Al at 1.87 to 1.93 Å", "spin_on_each_atom": {"HSE06": 0.036, "DD-PBE0": 0.036, "r²SCAN": 0.037, "PBEsol": 0.032, "PBEsol on the mesh": 0.033}, "spin_in_its_sphere_in_HSE06": {"s": 0.005, "p": 0.01}, "isotropic_a_MHz": {"r²SCAN": 16.8, "PBEsol": 18.3, "PBEsol on the mesh": 14.2}, "core's_part_of_a_in_HSE06_MHz": -0.46, "axial_b_MHz": {"HSE06": 0.87, "DD-PBE0": 0.87, "r²SCAN": 0.96, "PBEsol": 0.66, "PBEsol on the mesh": 0.77}, "principal_values_in_HSE06_MHz": [16.7, 14.2, 14.1], "axis_of_b_in_HSE06": "0.00 0.72 0.69", "quadrupole_coupling_eQVzz/h_MHz": {"HSE06": 0.13, "DD-PBE0": 0.13, "r²SCAN": 0.13, "PBEsol": 0.14, "PBEsol on the mesh": 0.12}, "η_in_HSE06": 0.93}], "agreement_between_methods": {"about": "Each is against HSE06. The overlap is 1 − Σ|s − s′|/Σ(|s| + |s′|) over all atoms, and is 1 where their spins are the same. The counts and the mean are over the shells above that have a principal value of 5 MHz or more in HSE06, and the mean is of the changes' sizes, in the principal value whose axis lies nearest to that of HSE06's largest. DD-PBE0 has nearly HSE06's share of exact exchange in this host, so their agreement is little test.", "DD-PBE0": {"overlap_of_the_atoms'_spins": 1.0, "shells_with_the_same_sign_of_a": "8 of 8", "same_strongest_shell": true, "mean_change_in_the_largest_principal_value_percent": 1}, "r²SCAN": {"overlap_of_the_atoms'_spins": 0.98, "shells_with_the_same_sign_of_a": "8 of 8", "same_strongest_shell": true, "mean_change_in_the_largest_principal_value_percent": 11}, "PBEsol": {"overlap_of_the_atoms'_spins": 0.89, "shells_with_the_same_sign_of_a": "8 of 8", "same_strongest_shell": true, "mean_change_in_the_largest_principal_value_percent": 27}}, "host_crystal": {"space_group": "P6_3mc", "primitive_cell_Å": ["3.1071 0.0000 0.0000", "-1.5536 2.6908 0.0000", "0.0000 0.0000 4.9789"], "supercell_matrix": [[-4, 0, 0], [1, -2, 2], [2, 5, 0]], "nearest_image_Å": 12.4}, "run_times": ["a rough start in PBEsol or PBEsol+U, an HSE06 relaxation, and the couplings in HSE06 and then in the three other methods, and in PBEsol on a mesh, in VASP (160 atoms): 2,901 s on 16 vCPUs (Intel Xeon)."]}